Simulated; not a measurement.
{"material": "amorphous Ge₃₁Sb₇Te₃₂Se₃₀", "nominal_atomic_percent": {"Ge": 31.0, "Sb": 7.0, "Se": 30.0, "Te": 32.0}, "how_its_cells_were_made": "A learned potential (a NEP) cooled 6 melts of about 100 atoms (starting temperature 1200 K) at 0.7 K/ps, under 0.3 GPa, and another, PET-MAD, annealed them. VASP, in r²SCAN+rVV10 without spin, then relaxed each glass's atoms and volume at 0 K. The melts were cooled under a load, which was chosen to bring six trial glasses near their measured densities. So fast a quench leaves more disorder than a real glass has, and the composition may really crystallise or unmix.", "cell": "Number 3 of 6. One cell's values scatter about the glass's.", "atoms_in_the_cell": {"Ge": 31, "Sb": 6, "Se": 30, "Te": 32}, "structure": {"method": "A learned potential's quench, last relaxed in r²SCAN+rVV10 by our DFT code.", "cubic_cell_side_angstrom": 14.621, "positions_angstrom": {"Ge": [[13.33, 2.09, 1.82], [7.03, 8.61, 9.95], [3.25, 9.1, 9.54], [4.63, 13.82, 12.21], [13.74, 0.23, 10.69], [9.77, 8.85, 12.84], [8.26, 11.35, 8.01], [12.25, 11.26, 12.33], [3.83, 3.06, 11.54], [0.7, 5.26, 12.98], [0.83, 6.25, 9.78], [7.08, 0.52, 3.12], [6.79, 13.01, 9.13], [9.59, 12.3, 2.58], [3.88, 1.9, 5.3], [9.61, 2.53, 1.95], [0.12, 0.97, 4.74], [9.15, 6.8, 7.26], [11.52, 0.81, 13.43], [12.78, 5.73, 7.35], [13.48, 3.12, 4.92], [11.28, 0.82, 3.1], [5.57, 1.52, 8.72], [4.26, 7.19, 2.43], [11.54, 12.55, 9.16], [8.99, 9.0, 5.33], [2.97, 13.42, 10.38], [10.31, 4.94, 4.55], [13.3, 7.81, 12.93], [2.33, 10.17, 2.43], [7.65, 8.41, 1.15]], "Sb": [[10.04, 1.28, 9.04], [8.19, 5.03, 10.94], [6.99, 11.89, 2.06], [2.06, 6.89, 6.2], [13.49, 11.54, 3.51], [1.28, 11.31, 6.56]], "Se": [[7.4, 2.81, 2.94], [5.09, 1.42, 12.91], [9.91, 8.11, 0.46], [9.08, 9.6, 9.36], [13.73, 4.27, 2.88], [14.01, 7.55, 8.42], [14.0, 9.86, 5.56], [7.19, 14.22, 0.9], [7.59, 8.03, 3.48], [8.26, 5.13, 5.67], [5.31, 3.08, 6.74], [14.42, 4.45, 10.91], [12.45, 10.55, 10.07], [11.15, 2.8, 5.36], [10.01, 13.68, 10.56], [9.93, 11.25, 12.83], [2.14, 6.8, 1.41], [6.92, 10.39, 14.6], [6.85, 13.18, 11.53], [5.31, 10.18, 10.29], [14.49, 4.12, 6.84], [7.5, 0.22, 7.73], [13.17, 9.84, 14.07], [7.67, 7.89, 12.2], [13.4, 13.92, 8.53], [13.25, 2.5, 14.12], [11.37, 7.55, 11.55], [13.56, 6.02, 14.44], [10.38, 12.11, 7.15], [4.53, 9.49, 3.0]], "Te": [[10.83, 4.91, 8.77], [12.03, 2.21, 11.03], [6.6, 6.69, 8.29], [11.49, 13.4, 1.17], [1.61, 1.07, 10.58], [2.79, 3.53, 3.55], [5.63, 5.05, 12.11], [1.27, 1.08, 2.42], [1.88, 0.82, 6.63], [10.82, 10.24, 3.58], [4.37, 5.85, 4.76], [12.99, 13.69, 5.25], [3.72, 13.14, 0.01], [11.98, 6.89, 5.17], [1.24, 7.75, 11.96], [7.86, 2.25, 10.54], [9.01, 14.03, 4.51], [5.97, 6.43, 0.64], [1.66, 11.18, 10.34], [4.88, 14.37, 4.24], [3.42, 9.39, 6.74], [2.98, 5.55, 8.58], [7.01, 10.72, 5.88], [1.93, 11.04, 14.58], [0.76, 8.17, 3.12], [10.11, 5.09, 1.97], [13.87, 13.24, 12.76], [4.35, 13.33, 8.13], [1.95, 12.25, 3.93], [10.07, 4.64, 13.08], [2.61, 3.87, 13.9], [9.07, 2.22, 13.97]]}}, "density": {"method": "The volume that VASP's r²SCAN+rVV10 gave after the learned potential's quench.", "known_error": "It was about 4% under the measured density in 32 chalcogenide glasses and films.", "g_per_cm3": 5.01}, "thermal_conductivity": {"method": "Calculated by the harmonic theory of Allen and Feldman, in r²SCAN+rVV10 without spin, by our plane-wave PAW DFT code. That relaxed the cell's atoms again at its volume, to 0.003 eV/Å, and found its force constants by perturbation theory, at 300 eV and Γ. They were interpolated to 4×4×4 wavevectors. The long-ranged forces of the Born charges are left out in this cell, where the filled and empty levels at that k-point, which may be a defect's, lie within 0.5 eV, and the levels there are smeared by 0.05 eV. A mode's diffusivity sums its couplings to the others by the heat flux, and we gave that sum's delta function a Gaussian's standard deviation of 0.34 meV, which is four spacings of the lower half of the modes. The modes have Bose–Einstein statistics, and the structure is frozen at every temperature. Anharmonicity, the long free paths of sound waves, any electrons' heat and a film's interfaces are left out.", "known_error": "It usually reads low, and it failed its check on changes. For about 35 chalcogenide glasses and films at room temperature, it gave a median of about 0.75 of the measured value, and 0.6 to 1.15 for eight in ten. Most bulk selenides read about 0.7, as did Ge₂Sb₂Te₅, the best-measured film, while one laboratory's films and two Te-rich glasses mostly read high. It followed the changes among bulk Ge–Ga–Se glasses, but among like tellurides it did worse than assuming none. Other temperatures are unchecked, and many such glasses soften or crystallise below 600 K.", "at_300_k_w_per_m_k": 0.14, "along_x_y_and_z_at_300_k_w_per_m_k": [0.146, 0.143, 0.132], "by_temperature_w_per_m_k": {"100 K": 0.13, "150 K": 0.136, "200 K": 0.138, "250 K": 0.14, "300 K": 0.14, "400 K": 0.141, "500 K": 0.141, "600 K": 0.141}}, "run_times": ["r²SCAN+rVV10 relaxation, perturbation theory and Allen–Feldman sums in our DFT code (99 atoms): 1,180 s on 16 vCPUs (AMD EPYC)."]}